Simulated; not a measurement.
{"formula": "GaSe", "space_group": "P6_3/mmc", "property": "Bader charges", "method": {"name": "r²SCAN+rVV10, with Bader's analysis of the density", "program": "our DFT code", "known_error": "In our tests on over 100 crystals, our DFT code's and VASP's mean charges of an element differed by 0.01 e in the median, and by about 0.3 e at most, in perchlorates, where our DFT code's match a calculation with all the electrons."}, "notes": ["A Bader charge is not an oxidation state: in a salt it's usually smaller, and in an alloy it also counts how the atoms share the space.", "Our own script averages the atoms' charges, and gives any maximum of the density on a bond between two like atoms of a non-metal or metalloid to those atoms.", "The remaining notes are on the crystal's structure and ground state.", "The gap in r²SCAN+rVV10 is typically 20 to 30% too narrow, by our tests."], "values": {"mean_charges_e": {"Ga": 0.73, "Se": -0.73}, "mean_basin_volumes_Å3": {"Ga": 17.2, "Se": 32.0}}, "structure": {"cell": {"a": 3.754, "c": 16.118}, "sites": [["Ga", "4f", "1/3", "2/3", 0.1746], ["Se", "4f", "1/3", "2/3", 0.6027]], "relaxed_in": "r²SCAN+rVV10", "starting_structure": "a measured one from the Crystallography Open Database"}, "ground_state": {"method": "r²SCAN+rVV10", "program": "our DFT code", "energy_above_hull_meV_per_atom": 0, "magnetic_order": "none"}, "run_times": {"this_property": ["Our DFT code, r²SCAN+rVV10 single point with Bader charges (8 atoms, 300 k-points): 35 s on 4 vCPUs (Intel Xeon)."]}}